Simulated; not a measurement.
{"formula": "Sc5PTe4", "space_group": "R-3m", "property": "band gap", "method": {"name": "HSE06, without phonons or spin–orbit coupling", "program": "dft", "known_error": "In our tests HSE06 closed several narrow gaps, of up to 0.3 eV, and an optical one of 0.75 eV. A zero can also be false where the real crystal has a lower symmetry."}, "notes": ["The calculation keeps the crystal's symmetry, so it could miss a gap that needs orbitals or charges to order, or atoms to pair."], "values": {"band_gap_eV": 0.0, "band_gap_with_spin_orbit_eV": null}, "structure": {"cell": {"a": 4.036, "c": 51.207}, "sites": [["Sc", "3a", 0, 0, 0], ["Sc", "6c", 0, 0, 0.1917], ["Sc", "6c", 0, 0, 0.4018], ["P", "3b", 0, 0, 0.5], ["Te", "6c", 0, 0, 0.1031], ["Te", "6c", 0, 0, 0.299]], "relaxed_in": "r²SCAN", "starting_structure": "a calculated one, made by putting other elements into a structure from the Materials Project or the Crystallography Open Database and relaxing it with the learned potential PET-OMat"}, "ground_state": {"method": "r²SCAN", "program": "dft", "energy_above_hull_meV_per_atom": 72, "band_gap_eV": 0.0, "band_gap_with_spin_orbit_eV": 0.0, "magnetic_order": "none"}, "notes_on_the_results": {"notes": ["HSE06 with spin–orbit coupling wasn't run, since so plain a metal would have no gap with it either."]}, "run_times": {"this_property": ["HSE06 single point with band energies (10 atoms, 100 k-points, bands at 10 k-points): 37 s on 16 vCPUs (AMD EPYC)."]}}